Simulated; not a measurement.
{"formula": "FeSi0.5Rh0.5", "space_group": "Pm-3m", "property": "random alloy", "of": {"alloy": "FeSi1-xRhx", "x": 0.5}, "method": {"name": "r²SCAN on a special quasirandom cell of 60 atoms, at 0 K and without the entropy of mixing", "program": "The DFT code, and icet 4.0 for the arrangement", "known_error": "We have no test on such alloys, and in our tests on eight alloys of two metals, the mixing energy missed the measured or fitted one by 17 meV per atom on average, and by 48 in Cu–Au."}, "notes": ["The cell's spins were started in the ferromagnetic order that was found for FeRh. No other start was tried, so a lower state may exist, and a real alloy's spins may be disordered. The mixing energy is taken from each end member's own lowest state, which for FeSi has no moments.", "In our tests on metals, r²SCAN made strong magnets' moments 14% too large on average, and gave moments to many that have no magnetic order, which can also shift a mixing energy.", "Spin–orbit coupling is left out, though it is strong on Rh, and can change or remove the moments, and with them the order and any gap.", "The distances are means over each shared site's 8 nearest atoms in the structure that is given, and leave out any bond that the cell has formed since.", "The formation energy is relative to ferromagnetic bcc Fe, fcc Rh and diamond Si.", "r²SCAN puts the magnetic metals Cr, Fe and Co too low in energy beside many of their compounds, so one that has been made can seem unstable, most of all where that element is among its competing phases. In our tests, the formation energies of CoSb, Co₂P, Zr₂Co, HfCo₂, FeGe, FeSi and Cr₃Si lay about 0.1 to 0.2 eV per atom above measured ones, but those of Pt's alloys with Cr or Fe (CrPt₃, FePt, FePt₃ and Fe₃Pt) lay about as far below."], "caution": "Some of these results are doubtful; see the notes after them.", "values": {"mixing_energy_meV_per_atom": 62.8, "interaction_parameter_eV_per_shared_site": 0.502, "formation_energy_eV_per_atom": -0.189, "net_spin_moment_μB_per_atom": 1.42, "mean_sizes_of_spin_moments_in_atomic_spheres_μB": {"Fe": 2.71, "Rh": 0.49, "Si": 0.09}, "density_g_per_cm3": 7.95, "volume_Å3_per_atom": 12.67, "volume_above_vegards_law_percent": 9.9, "mean_lengths_of_the_given_structures_bonds_Å": {"Fe–Si": 2.68, "Fe–Rh": 2.78}}, "structure": {"cell": {"a": 2.951}, "sites": [["Fe", "1a", 0, 0, 0], [{"Si": 0.5, "Rh": 0.5}, "1b", 0.5, 0.5, 0.5]], "relaxed_in": "r²SCAN", "starting_structure": "one between the relaxed FeSi and FeRh, both begun in the structure of FeSi, which is a calculated one from the Materials Cloud three-dimensional crystals database, as copied in the data set Massive Atomic Diversity"}, "ground_state": {"method": "r²SCAN", "program": "dft", "energy_above_hull_meV_per_atom": 276}, "notes_on_the_results": {"notes": ["The cell didn't keep the structure that is given, since its atoms moved up to 1.6 Å from their sites and it was strained by 10%, so its values are those of a distorted form.", "Among measured and predicted phases the hull is of Fe2RhSi (P4/nmm), and lies 213 meV per atom below the end members in this structure, from which the mixing energy is taken.", "The mixing energy takes the end members on the cell's own k-points, and would be 63.0 meV per atom with them on their usual meshes. In our tests on small cells of metals, the k-points left errors of up to 4 meV per atom in the mixing energy.", "The structure is the supercell's average, in FeSi's symmetry, and the atoms lie up to 1.64 Å from its sites. A learned potential took the relaxation's first steps, and DFT finished it.", "The crystal lies 276 meV per atom above another structure of this formula, one from our own calculations in space group P4/nmm. That structure has a formation energy of −0.466 eV per atom and 11.9 Å³ per atom, and is listed with 8 atoms in its primitive cell. On its own mesh of k-points, that structure's gap is zero in r²SCAN."]}, "run_times": {"this_property": ["r²SCAN single point, 17 runs: from 2 s (2 atoms, 2,662 k-points, light settings) to 11 s (4 atoms, 1,728 k-points, spin-polarised, light settings) on 4 vCPUs (AMD EPYC), summing to 82 s.", "r²SCAN relaxation, 4 runs: from 4 s (2 atoms, 4,394 k-points, 6 steps) to 9 s (4 atoms, 9×9×9 k-mesh, spin-polarised, 7 steps) on 4 vCPUs (AMD EPYC), summing to 29 s.", "r²SCAN single point with band energies, 4 runs (2 atoms, 2,000 k-points): from 2 s (bands at 9 k-points) to 6 s (bands at 338 k-points) on 4 vCPUs (AMD EPYC), summing to 17 s.", "The learned potential PET-OMat, first guess at the structure, which DFT may not use (2 atoms): 11 s on 4 vCPUs (AMD EPYC).", "r²SCAN single point, 11 runs: from 5 s (2 atoms, 500 k-points, spin-polarised) to 49 s (2 atoms, 4,200 k-points, spin-polarised) on 4 vCPUs (AMD EPYC), summing to 2.4 min.", "r²SCAN single point (60 atoms, 140 k-points, spin-polarised): 9.0 min on 16 vCPUs (AMD EPYC).", "r²SCAN relaxation, 4 runs (spin-polarised): from 4 s (4 atoms, 9×9×9 k-mesh, 4 steps) to 17 s (2 atoms, 8,788 k-points, 4 steps) on 4 vCPUs (AMD EPYC), summing to 41 s.", "r²SCAN relaxation, 2 runs (spin-polarised, 5 steps): 11 s (4 atoms, 16×16×16 k-mesh) and 13 min (60 atoms, 64 k-points) on 16 vCPUs (AMD EPYC).", "r²SCAN single point with band energies (2 atoms, 8,788 k-points, bands at 288 k-points, spin-polarised): 13 s on 4 vCPUs (AMD EPYC).", "The learned potential PET-OMat, relaxations of the shaken end members, with the choice of their supercell (60 atoms): 26 s on 4 vCPUs (AMD EPYC).", "icet and the learned potential PET-OMat, search for a special quasirandom structure, and its relaxation to start DFT from (60 atoms): 1.8 min on 4 vCPUs (AMD EPYC).", "r²SCAN relaxation, unconverged (60 atoms, 64 k-points, spin-polarised, 7 steps): 14 min on 16 vCPUs (AMD EPYC).", "Together these used 10 vCPU-hours.", "Its runs, timed or not, include those on its pure end members."]}}